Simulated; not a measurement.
{"title": "A matched pair for the selective deposition of Mo: MoF₆, with no inhibitor, on oxidised TiN and on Si₃N₄", "precursor": "MoF₆ [molybdenum hexafluoride]", "co-reactant": "H₂ [hydrogen]", "series": ["Selective deposition: MoF₆ [molybdenum hexafluoride], with no inhibitor, on two surfaces. The first is each member in turn, and the second is amorphous Si₃N₄ with 4.3 NH₂ and 4.3 NH per nm²"], "method": "Plane-wave PAW DFT, on periodic slabs. Learned potentials quenched any glass and proposed the poses and paths, and r²SCAN+rVV10 refined the lowest, so it gives the structures, bond lengths and charges. The other functionals' energies are single points on those structures, with hybrids only where the slab has a gap. A lower pose or path may exist, and only a few sorts of first reaction were searched.", "known_errors": "Such calculations failed our test of whether they predict a measured selectivity. A kinetic rule, which we fixed beforehand, turned their energies into a call of growth on one surface, on the other, or with no selectivity. It was right for 22 of 50 published cases (44%), where always saying “no selectivity” is right for 25. Of the 25 selective cases it got 6 and had 3 backwards, and it called 9 of the other 25 selective. Where all the functionals agreed it was right for 19 of 38. On 24 further cases it got 11, as does that same guess. This tests the slabs, the energies and that rule together, and says nothing of any one energy's accuracy. The simpler comparisons of rates that are given here weren't tested themselves, and neither they nor the methods' agreement should be read as a forecast of whether or where a film grows. Each surface is one small, ideal patch, which is taken to stay as it is. A rate is that of the most reactive site that was found, however scarce, so a face with few such sites can seem as reactive as one with many. Steps, grain boundaries, dirt, later reactions, the precursor's decomposition in the gas and the growth of nuclei are left out, so a ratio of first steps' rates isn't a film's selectivity. This method's transition states missed our check against measurements: r²SCAN+rVV10 put 18 of 19, mostly of small molecules on silicon and metals, lower against the gas than experiments do, and was off by 0.38 eV on average (76% of their mean size, or 3.7 decades in a rate at 250 °C), and rev-vdW-DF2 by 0.30 eV (59%). A second check judged r²SCAN+rVV10's mean errors by pass marks that we fixed beforehand. Its measurements are mostly of small molecules, and its desorptions mostly of weakly bound ones, near 200 K. The 55 free-energy barriers to desorption from metals were 22% off, mostly too high, which passes, but is no better than guessing one value for all (rev-vdW-DF2 was 30% off, mostly too low, and misses). Without Au and Ag r²SCAN+rVV10's error is 32%, which would miss. The 31 on bare oxides and graphite were 18% off, which passes (rev-vdW-DF2 was 29% off, and misses). The 20 prefactors of desorption were 1.5 decades off, mostly too high, which only just passes, but is no better than guessing one value for all. The 16 free-energy barriers to a first reaction on metals were 26% off, mostly too low, which misses (rev-vdW-DF2 was 26% off, mostly too low, and misses). The 14 free-energy barriers to a layer's decomposition on metals were 51% off, mostly too high, which misses, and is no better than guessing one value for all (rev-vdW-DF2 was 50% off, and misses). The worst was four times too high, in a perfect layer that left its fragments no free site, and 3 more layers gave no value. The 10 chances that a precursor reacts at a collision were 4.2 decades off, too high in 8, which misses, and is no better than guessing one value for all (rev-vdW-DF2 was 4.0 decades off, too high in 8, and misses). About half of those references are our estimates from the dose that saturates a face, whereas the calculation is for its best site. The 12 chances that H₂ or CH₄ reacts at a collision with a metal were 1.6 decades off, too high in 12, which passes (rev-vdW-DF2 was 1.0 decades off, too high in 10, and passes). The 43 full layers' densities were 27% off, which misses. On metals the outcome was right for 42 of 43 molecules that react on heating, and 18 of 27 that leave whole, which misses. Another 5 of its slowest cases hadn't ended. No rate was checked for a precursor of Mo, Ru or Hf, on a native oxide, or for any precursor on a layer. Our oxidised TiN ends in a closed, ordered layer, in which each O is bonded to three Ti, with no terminal OH or open Ti. In r²SCAN+rVV10 at 250 °C, eight inhibitors reacted 3 to 26 decades more slowly on it than on our amorphous TiO₂, so a real, disordered oxide on TiN may be far more reactive. The Si₃N₄ slab isn't in its lowest form. The values here count from the slab as it was prepared, unless they say otherwise.", "definitions": "Energies are electronic ones, in eV, with no zero-point term. A binding energy, a top and a reaction energy count from the surface and the molecule apart, and are negative where they lie lower. A reaction's top is its highest saddle, or what stands in for one, and its products may lie higher still. Its barrier is that top above the whole molecule's bound state, as it's given. No barrier was searched between that state and the gas or a path's start, so the desorption barrier is taken as the binding's size. A reaction's values are those of the site where its path was followed, and its product may lie lower at another. A table of the fastest reaction's rates takes each method's own fastest at each temperature. A star marks what is bound to the surface, and ·H a molecule or ligand that has taken up a hydrogen.", "rates": {"about": "Rates are by transition-state theory, from each named method's energies on r²SCAN+rVV10's structures, with a value for each temperature. The spread is the range of the methods' logarithms. rev-vdW-DF2 and optB88-vdW are close kin, so their agreement shows little. Gases are ideal, with their translation, rigid rotation, symmetry number and spin. Calculated vibrations are r²SCAN+rVV10's harmonic ones, of the whole molecule and of the surface's light atoms that it engages. A small imaginary one counts as real, and any under 50 cm⁻¹ is raised to that. Estimated vibrations come from a rule of ours, which turns a gas's rigid motions into soft vibrations and is fitted to calculated ones, so their prefactors are only typical ones. On 919 calculated states, most of them outside that fit, it misses the free energy's thermal part by 12% on average (about 13-fold in a rate at 280 °C), and by far more with bulky ligands, so it's shifted to match a like calculated state where there is one. Every site is taken to cover 0.2 nm², to match the calculated one, to ignore its neighbours and to trap each molecule that strikes it while it's empty. Desorption follows from that by detailed balance. “At once” marks a constant over kT/h, about 10¹³ s⁻¹, where this theory fails and no spread is given. A reaction's rate is how fast an unreacted site is converted for good, if that were its only reaction. A product can fall back until its by-product leaves, or until a further step uses it up, which is assumed to take a second. Only the time that a site spends unreacted is counted, so a rate can exceed that step's. The rate includes the wait for a molecule, so it can't exceed the collisions, and methods that all reach that limit may still differ on the barrier. Tunnelling, other conformers and a weakly bound molecule's free gliding are left out, so the spread isn't the whole error. These are single steps on an ideal face, and not rates of growth.", "celsius": [250, 400, 550], "pressures_Pa": {"co-reactant": 100}}, "surfaces": {"oxidised TiN": {"is": "TiN(111), with a full layer of O in the places of the next N, and H on one O in three", "note": "The full, ordered layer is an idealised ending.", "work_function_eV": {"r²SCAN+rVV10": 3.53}}, "Si₃N₄": {"is": "amorphous Si₃N₄ with 4.3 NH₂ and 4.3 NH per nm²", "note": "This is one patch of 1.2 nm² of one glass, whose sites differ from each other and from other patches'. Its top has tetrahedra that share an edge, which may be unusually reactive.", "slab's_band_edges_from_the_vacuum_eV": {"r²SCAN+rVV10": {"highest_filled": -4.53, "lowest_empty": -0.76}, "HSE06-D3(BJ)": {"highest_filled": -5.15, "lowest_empty": -0.75}}}}, "precursor_on_the_clean_surfaces": {"oxidised TiN": {"cell": "0.93 nm², 112 atoms before the gas, 3×3 k-points and 570 eV", "doubts": ["Some of these results are doubtful; see the notes after them."], "whole_molecule": {"held_by": "3 bonds between its F and the face's Ti and 2 hydrogen bonds between its F and the face's H", "shortest_distances_Å": {"its F to the face's Ti": 2.0, "its F to the face's H": 1.9}, "its_most_stretched_bond": "Mo–F, by 16%", "bader_charge_of_the_bound_molecule_e": -1.42, "binding_energy_eV": {"r²SCAN+rVV10": -2.53, "rev-vdW-DF2": -1.63, "optB88-vdW": -2.07, "spread": "0.90 eV (36%)"}, "vibrations": "calculated", "desorption": {"log10_prefactor_per_second_at_400_C": 15.4, "log10_rate_constant_per_second": {"r²SCAN+rVV10": [-7.9, -2.6, 0.6], "rev-vdW-DF2": [0.8, 4.1, 6.1], "optB88-vdW": [0.8, 3.5]}}}, "fastest_reaction_by_r²SCAN+rVV10_at_400_C": {"equation": "O–H* + MoF₆ → O–MoF₅* + HF", "sort": "exchange of its F with the face's O–H", "lengths_at_its_top_Å": {"O–H, parting": 1.02, "H–F, forming": 1.45, "Mo–O, forming": 2.4}, "barrier_eV": {"rev-vdW-DF2": 1.18, "optB88-vdW": 1.42}, "reaction_energy_with_the_by_product_in_the_gas_eV": {"r²SCAN+rVV10": -1.18, "rev-vdW-DF2": -0.74, "optB88-vdW": -0.94, "spread": "0.44 eV (37%)"}, "desorption_barrier_of_the_by_product_eV": {"r²SCAN+rVV10": 0.15, "rev-vdW-DF2": 0.0, "optB88-vdW": 0.03, "spread": "0.15 eV (100%)"}, "vibrations": "calculated", "log10_prefactor_per_second_at_400_C": 10.7}, "notes_on_the_results": {"doubts": ["The face has rearranged under the bound molecule, in that 3 of its Ti–N and 1 of its O–H bonds parted. The binding includes that, and no barrier to it was searched for."]}}, "Si₃N₄": {"cell": "1.16 nm², 105 atoms before the gas, 1×1 k-points and 570 eV", "whole_molecule": {"held_by": "1 bond between its Mo and the face's N and 4 hydrogen bonds between its F and the face's H", "shortest_distances_Å": {"its Mo to the face's N": 2.32, "its F to the face's H": 2.12}, "bader_charge_of_the_bound_molecule_e": -0.38, "binding_energy_eV": {"r²SCAN+rVV10": -1.23, "rev-vdW-DF2": -0.95, "optB88-vdW": -1.14, "HSE06-D3(BJ)": -1.15, "spread": "0.28 eV (23%)"}, "vibrations": "calculated", "desorption": {"log10_prefactor_per_second_at_400_C": 17.3, "log10_rate_constant_per_second": {"r²SCAN+rVV10": [7.0, 9.3, 10.8], "rev-vdW-DF2": [9.7, 11.4, 12.5], "optB88-vdW": [7.9, 11.3], "HSE06-D3(BJ)": [7.8, 9.9, 11.3]}}}, "fastest_reaction_by_r²SCAN+rVV10_at_400_C": {"equation": "N–H* + MoF₆ → N–MoF₅* + HF", "doubts": ["Some of these results are doubtful; see the notes after them."], "sort": "exchange of its F with the face's N–H", "lengths_at_its_top_Å": {"N–H, parting": 1.43, "Mo–F, parting": 1.9, "Mo–N, forming": 2.2}, "barrier_eV": {"r²SCAN+rVV10": 0.59, "rev-vdW-DF2": 0.58, "optB88-vdW": 0.62, "HSE06-D3(BJ)": 0.6, "spread": "0.04 eV (7%)"}, "reaction_energy_with_the_by_product_in_the_gas_eV": {"r²SCAN+rVV10": -0.37, "rev-vdW-DF2": -0.33, "optB88-vdW": -0.47, "HSE06-D3(BJ)": -0.64, "spread": "0.31 eV (84%)"}, "desorption_barrier_of_the_by_product_eV": {"r²SCAN+rVV10": 0.44, "rev-vdW-DF2": 0.39, "optB88-vdW": 0.44, "HSE06-D3(BJ)": 0.35, "spread": "0.09 eV (20%)"}, "vibrations": "calculated", "log10_prefactor_per_second_at_400_C": 12.1, "notes_on_the_results": {"doubts": ["Another proposed path, which might be lower, came to nothing in DFT."]}}, "other_reactions": [{"equation": "MoF₆ → MoF₅* + F*, opening one of the face's Si–N bonds", "r²SCAN+rVV10": {"reaction_energy_eV": -1.85}, "notes_on_the_results": {"doubts": ["At 400 °C its product mostly falls back."]}}]}}, "co_reactant_on_the_clean_surface": {"oxidised TiN": {"cell": "0.93 nm², 112 atoms before the gas, 3×3 k-points and 540 eV", "whole_molecule": {"held_by": "no bond or hydrogen bond, going by distances", "shortest_distances_Å": {"its H to the face's H": 2.23}, "bader_charge_of_the_bound_molecule_e": 0.0, "binding_energy_eV": {"r²SCAN+rVV10": -0.08, "rev-vdW-DF2": -0.08, "optB88-vdW": -0.1, "spread": "0.02 eV"}, "vibrations": "calculated", "desorption": {"log10_prefactor_per_second_at_400_C": 12.5, "log10_rate_constant_per_second": {"r²SCAN+rVV10": [12.8, 12.8, 12.7], "rev-vdW-DF2": [12.8, 12.8, 12.7], "optB88-vdW": [12.6, 12.6, 12.6], "spread": [0.2, 0.2, 0.1]}}}, "fastest_reaction_by_r²SCAN+rVV10_at_400_C": {"equation": "OH* + H₂ → H* + H₂O", "sort": "condensation of its H–H with the face's O–H group", "lengths_at_its_top_Å": {"H–H, parting": 1.14, "H–O, forming": 1.04, "Ti–H, forming": 1.76}, "barrier_eV": {"r²SCAN+rVV10": 2.64, "rev-vdW-DF2": 2.62, "optB88-vdW": 2.71, "spread": "0.09 eV (3%)"}, "top_eV": {"r²SCAN+rVV10": 2.56, "rev-vdW-DF2": 2.54, "optB88-vdW": 2.6, "spread": "0.06 eV (2%)"}, "reaction_energy_with_the_by_product_in_the_gas_eV": {"r²SCAN+rVV10": 1.66, "rev-vdW-DF2": 1.53, "optB88-vdW": 1.62, "spread": "0.13 eV (8%)"}, "desorption_barrier_of_the_by_product_eV": {"r²SCAN+rVV10": 0.65, "rev-vdW-DF2": 0.59, "optB88-vdW": 0.62, "spread": "0.06 eV (9%)"}, "vibrations": "calculated", "log10_prefactor_per_second_at_400_C": 10.4}, "log10_rate_of_the_fastest_reaction_per_site_per_second": {"r²SCAN+rVV10": [-21.6, -16.0, -12.4], "rev-vdW-DF2": [-21.4, -15.8, -12.2], "optB88-vdW": [-22.0, -16.3, -12.6], "spread": [0.6, 0.5, 0.4]}, "other_reactions": [{"equation": "H₂ → H* + H*", "r²SCAN+rVV10": {"top_eV": 2.7}, "notes_on_the_results": {"doubts": ["At 400 °C its product mostly falls back."]}}]}}, "co_reactant_on_what_the_precursor_leaves_at_250_C": {"oxidised TiN": {"the_fragment": "It's the product of O–H* + MoF₆ → O–MoF₅* + HF. The fragment is taken as given. By r²SCAN+rVV10 at 250 °C and 10 Pa it forms at 10^-3.4 s⁻¹ for each site. That first reaction has doubts of its own. An atom that is called the face's may be the fragment's.", "cell": "0.93 nm², 117 atoms before the gas, 3×3 k-points and 570 eV", "whole_molecule": {"held_by": "no bond or hydrogen bond, going by distances", "shortest_distances_Å": {"its H to the face's H": 2.06}, "bader_charge_of_the_bound_molecule_e": 0.01, "binding_energy_eV": {"r²SCAN+rVV10": -0.11, "rev-vdW-DF2": -0.11, "optB88-vdW": -0.13, "spread": "0.02 eV (18%)"}, "vibrations": "calculated", "desorption": {"log10_prefactor_per_second_at_400_C": 12.3, "log10_rate_constant_per_second": {"r²SCAN+rVV10": [12.4, 12.4, 12.3], "rev-vdW-DF2": [12.3, 12.3, 12.3], "optB88-vdW": [12.1, 12.2, 12.2], "spread": [0.3, 0.2, 0.1]}}}, "fastest_reaction_by_r²SCAN+rVV10_at_400_C": {"equation": "MoF₅* + H₂ → MoHF₄* + HF", "sort": "transfer of its hydrogen to the fragment's F", "lengths_at_its_top_Å": {"H–H, parting": 1.0, "H–F, forming": 1.15, "Mo–H, forming": 1.83}, "barrier_eV": {"r²SCAN+rVV10": 1.47, "rev-vdW-DF2": 1.54, "optB88-vdW": 1.61, "spread": "0.14 eV (10%)"}, "top_eV": {"r²SCAN+rVV10": 1.37, "rev-vdW-DF2": 1.43, "optB88-vdW": 1.48, "spread": "0.11 eV (8%)"}, "reaction_energy_with_the_by_product_in_the_gas_eV": {"r²SCAN+rVV10": 1.11, "rev-vdW-DF2": 1.11, "optB88-vdW": 1.16, "spread": "0.05 eV (5%)"}, "desorption_barrier_of_the_by_product_eV": {"r²SCAN+rVV10": 0.14, "rev-vdW-DF2": 0.09, "optB88-vdW": 0.1, "spread": "0.05 eV (36%)"}, "vibrations": "calculated", "log10_prefactor_per_second_at_400_C": 9.5}, "log10_rate_of_the_fastest_reaction_per_site_per_second": {"r²SCAN+rVV10": [-10.5, -7.5, -5.5], "rev-vdW-DF2": [-11.1, -7.9, -5.9], "optB88-vdW": [-11.6, -8.3, -6.2], "spread": [1.1, 0.8, 0.7]}}, "Si₃N₄": {"the_fragment": "It's the product of N–H* + MoF₆ → N–MoF₅* + HF. The fragment is taken as given. By r²SCAN+rVV10 at 250 °C and 10 Pa it forms at 10^4.0 s⁻¹ for each site. That first reaction has doubts of its own. An atom that is called the face's may be the fragment's.", "cell": "1.16 nm², 110 atoms before the gas, 1×1 k-points and 570 eV", "whole_molecule": {"held_by": "no bond or hydrogen bond, going by distances", "shortest_distances_Å": {"its H to the face's Si": 3.14}, "bader_charge_of_the_bound_molecule_e": 0.0, "binding_energy_eV": {"r²SCAN+rVV10": -0.08, "rev-vdW-DF2": -0.09, "optB88-vdW": -0.11, "HSE06-D3(BJ)": -0.1, "spread": "0.03 eV"}, "vibrations": "calculated", "desorption": {"log10_prefactor_per_second_at_400_C": 12.4, "log10_rate_constant_per_second": {"r²SCAN+rVV10": [12.7, 12.6, 12.6], "rev-vdW-DF2": [12.6, 12.6, 12.5], "optB88-vdW": [12.4, 12.4, 12.4], "HSE06-D3(BJ)": [12.5, 12.5, 12.4], "spread": [0.3, 0.2, 0.2]}}}, "fastest_reaction_by_r²SCAN+rVV10_at_400_C": {"equation": "MoF₅* + H₂ → MoHF₄* + HF", "doubts": ["Some of these results are doubtful; see the notes after them."], "sort": "transfer of its hydrogen to the fragment's F", "lengths_at_its_top_Å": {"H–H, parting": 2.05, "Mo–F, parting": 3.18, "Mo–H, forming": 1.65}, "barrier_eV": {"r²SCAN+rVV10": 0.89, "rev-vdW-DF2": 0.95, "optB88-vdW": 1.01, "HSE06-D3(BJ)": 0.98, "spread": "0.12 eV (13%)"}, "top_eV": {"r²SCAN+rVV10": 0.81, "rev-vdW-DF2": 0.86, "optB88-vdW": 0.9, "HSE06-D3(BJ)": 0.88, "spread": "0.09 eV (11%)"}, "reaction_energy_with_the_by_product_in_the_gas_eV": {"r²SCAN+rVV10": 1.25, "rev-vdW-DF2": 1.23, "optB88-vdW": 1.31, "HSE06-D3(BJ)": 0.86, "spread": "0.45 eV (36%)"}, "the_same_with_the_product_settled_to_a_lower_form_which_the_rates_do_not_use_eV": {"r²SCAN+rVV10": 1.02, "rev-vdW-DF2": 0.99, "optB88-vdW": 1.09, "HSE06-D3(BJ)": 0.54, "spread": "0.55 eV (54%)"}, "desorption_barrier_of_the_by_product_eV": {"r²SCAN+rVV10": 0.64, "rev-vdW-DF2": 0.59, "optB88-vdW": 0.63, "HSE06-D3(BJ)": 0.6, "spread": "0.05 eV (8%)"}, "vibrations": "calculated", "log10_prefactor_per_second_at_400_C": 9.0, "notes_on_the_results": {"doubts": ["Its saddle is very loose, or another motion's."]}}, "log10_rate_of_the_fastest_reaction_per_site_per_second": {"r²SCAN+rVV10": [-6.8, -4.6, -3.3], "rev-vdW-DF2": [-7.2, -5.0, -3.6], "optB88-vdW": [-7.6, -5.2, -3.8], "HSE06-D3(BJ)": [-7.3, -5.1, -3.7], "spread": [0.8, 0.6, 0.5]}}}, "comparison": {"about": "These are calculated steps on ideal slabs, and no forecast of whether or where a film grows, even where the methods agree. A rule that we built on such steps called 22 of 50 published cases of selective deposition rightly (44%), where always saying “no selectivity” gets 25. What follows comes from the same states as the rates above. The precursor's uptake is how often an empty site gains it for at least a second. Where the bound molecule stays that long, every collision is assumed to count, less any that a calculated saddle before that state turns back. Otherwise it's the collisions times the chance of its likeliest reaction that leaves its central atom there. It has a range where a product can fall back or carry that atom off, or where the whole molecule, if it ignored its neighbours, would fill most sites but leaves within a second, as the further step that uses that state up takes a second or no time. Where r²SCAN+rVV10 has a by-product leave within that second, its calculated exit is the further step, and gives no range.", "log10_of_the_precursor's_uptake_on_oxidised TiN_over_that_on_Si₃N₄": {"r²SCAN+rVV10": [0.2, 1.0], "rev-vdW-DF2": [1.5, "1.4 to 2.9"], "optB88-vdW": [0.5, 1.5, "0.5 to 1.5"]}, "at_400_C": "By r²SCAN+rVV10, on oxidised TiN the precursor binds by 2.5 eV and stays, and is assumed to be taken up at every collision, which is an upper limit, as any barrier on its way in is left out. On oxidised TiN the face has to rearrange to reach its bound state. On Si₃N₄ the precursor is taken up by reacting (N–H* + MoF₆ → N–MoF₅* + HF), at about 10^3 s⁻¹. Its calculated uptake is at least tenfold faster on oxidised TiN by all 3 methods. It's over 1 s⁻¹ on both by all 3 methods."}, "run_times": {"about": "Measured hours of all the calculations that this pair draws on, most of which other records share. A card is a GPU.", "programs": ["dft", "dft", "PET-MAD-S 1.6.0", "simple-dftd3 1.7"], "r²SCAN+rVV10": {"core_hours": 1059.08}, "rev-vdW-DF2": {"core_hours": 54.29}, "optB88-vdW": {"core_hours": 63.61}, "HSE06-D3(BJ)": {"core_hours": 2.89, "card_hours": 0.09}, "searches, and other runs": {"core_hours": 201.17, "card_hours": 0.1}}}